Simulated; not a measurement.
{"formula": "Na2U(PO4)2", "space_group": "P-3", "property": "orbital make-up of the electronic states", "method": {"name": "r²SCAN+U (U = 1 eV on uranium), with Löwdin's projections of the states", "program": "dft", "known_error": "We haven't tested it with a U on an f shell, and without a U another choice of orbitals often changes a share by 10 to 60% of itself, and typically moves a centre by 0.1 eV, or by 0.3 for an early metal's d and 0.7 for a metal's p."}, "notes": ["The DFT code projects the states on free atoms' orbitals, made orthogonal by Löwdin's method, and our own script averages over energy, so counts and shares are approximate.", "A shell's centre is the mean energy of the middle 80% of its filled states, over all its element's atoms, and its marks are the means around their 10% and 90% points. Its count includes its share of the bonds, so a formally empty shell has one too.", "What a shell has below the lowest energy that is counted, as in the 2s bands of N, O and F, is left out, so its count can be short.", "Energies are from the valence-band top, and states are counted down to −12 eV. A shell may have gaps between its marks, so its centre is a mean and needn't be a level. Weight in a distant band can pull a mark far out, and the centre too.", "The U lowers the filled states of the shell that it acts on and raises the empty ones, so these figures depend on its size.", "In reality the 5f states of U are much changed by spin–orbit coupling and by correlation, which are left out, so their figures are only a rough guide.", "The shares of the highest filled and the lowest empty state are means over any states that are degenerate with them. Those within 0.3 eV can differ, since a flatter band nearby can outweigh that state.", "The rest of the states lies in shells that aren't named, such as most elements' outer s, or in no orbital, as between the atoms. Most metals' empty p shells aren't projected on, so their neighbours' counts and shares take in part of that weight.", "The d shell of U is wide enough to take in part of the neighbours' states, so its weight in the filled states can be too high.", "The remaining notes are on the crystal's structure and ground state.", "The ground state's moments on uranium are the spins alone, without the orbital moments that spin–orbit coupling brings. The real moments on uranium, and their order, may be quite different, or they may vanish.", "In our tests on UO₂, CeO₂ and CeF₃, the gap in r²SCAN+U was about 1 to 3 eV too narrow (against the measured gaps in Chen and Kaltsoyannis, J. Phys. Chem. C 126, 11426, 2022; Lukens et al., Chemical Science, 2023; and Itoh et al., Journal of Luminescence, 2009).", "With spin–orbit coupling a gap in r²SCAN+U is usually too narrow, so it needn't be nearer the real one than the gap without.", "r²SCAN+U can choose the wrong magnetic order, or give one to a crystal that really has none."], "caution": "The crystal's structure or ground state is in some doubt; see the notes after the results.", "structure": {"cell": {"a": 5.055, "c": 8.717}, "sites": [["Na", "2d", "1/3", "2/3", 0.3506], ["U", "1a", 0, 0, 0], ["P", "2d", "1/3", "2/3", 0.7755], ["O", "2d", "1/3", "2/3", 0.6038], ["O", "6g", 0.0488, 0.3771, 0.84]], "relaxed_in": "r²SCAN+U (U = 1 eV on uranium)", "starting_structure": "a calculated one, made by putting other elements into a structure from the Materials Project or the Crystallography Open Database and relaxing it with the learned potential PET-OMat"}, "values": {"filled_shells": {"U 6d": {"electrons_per_atom": 1.3, "centre_eV": -5.46, "lower_mark_eV": -8.5, "upper_mark_eV": -2.9}, "U 5f": {"electrons_per_atom": 2.7, "centre_eV": -0.82, "lower_mark_eV": -4.7, "upper_mark_eV": 0.0}, "P 3p": {"electrons_per_atom": 1.1, "centre_eV": -6.31, "lower_mark_eV": -7.3, "upper_mark_eV": -4.2}, "O 2p": {"electrons_per_atom": 5.0, "centre_eV": -4.05, "lower_mark_eV": -7.2, "upper_mark_eV": -1.9}}, "shares_within_0.3_eV_of_the_valence_band_top_percent": {"U 5f": 93, "O 2p": 6, "the rest": 1}, "shares_within_0.3_eV_of_the_conduction_band_bottom_percent": {"U 5f": 90, "O 2p": 6, "P 3p": 1, "the rest": 3}, "shares_of_the_highest_filled_state_percent": {"U 5f": 94, "O 2p": 5, "the rest": 1}, "shares_of_the_lowest_empty_state_percent": {"U 5f": 90, "O 2p": 5, "P 3p": 1, "the rest": 4}, "other_spins_edge_below_the_valence_band_top_eV": 1.62, "other_spins_edge_above_the_conduction_band_bottom_eV": 0.8, "top_and_bottom_have_opposite_spins": false}, "ground_state": {"method": "r²SCAN+U", "program": "dft", "energy_above_hull_meV_per_atom": 9, "magnetic_order": "ferromagnetic", "kind_of_order_is_decided_in_this_method": false}, "notes_on_the_results": {"notes": ["The remaining notes are on the crystal's structure and ground state.", "The magnetic order is undecided, since the lowest states are too close to rank with confidence.", "The electrons with a U may settle in several states, and this is the lowest that a search found in this cell."]}, "run_times": {"this_property": ["r²SCAN+U single point with density of states (13 atoms, 108 k-points, 1,183-point k-mesh for the density of states, spin-polarised): 32 s on 16 vCPUs (Intel Xeon)."]}}